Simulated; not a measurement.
{"series": "Atoms on a site of P, beside a vacancy on a site of P across the layer, in monolayer phosphorene", "what_changes": "what is put in", "about": "These values are gathered from the members' own records, and the series may have further members that aren't given here. A pair of members is compared in the methods that have both. The methods disagree on it if two put it in opposite orders, each by more than any stated margin, and it's otherwise too close to tell if one is within that margin. Signs are counted likewise. A percentage is null where the mean size is within the margin. Agreement between methods doesn't show that they're right.", "quantities": [{"quantity": "the neutral defect's formation energy, with every element from its own phase, in eV", "methods_and_checks": ["Plane-wave DFT, of single defects or pairs in free-standing monolayers, in cells of 72 to 252 sites at Γ, with no spin–orbit coupling. Each charge's lowest shape and spin was searched for, and charged cells are corrected to a lone defect. HSE06, r²SCAN+rVV10 and rev-vdW-DF2 are relaxed on their own lattices. The screened hybrid, whose exact exchange follows the sheet's screening, is a single point on HSE06's structure. X_Y is X on a site of Y, v a vacancy, ad an adatom and i an interstitial. The levels missed their lab check, by about 15% of the gap against 12 that were measured on substrates, and ordered those no better than chance. HSE06's type of doping was right in 24 of 26 cases. No formation energy was checked against a measurement."], "members": [{"member": "v_P–v_P(across)", "note": "The defect overlaps its images, so this value depends on the cell's size. In r²SCAN+rVV10 it moves by +0.19 eV from Γ to the zone's boundary.", "HSE06": 2.39, "r²SCAN+rVV10": 2.39, "rev-vdW-DF2": 2.1}, {"member": "C_P–v_P(across)", "note": "At the charge 0 the same atoms were 0.3 eV lower as another defect, in HSE06, which isn't counted.", "HSE06": 3.73, "r²SCAN+rVV10": 3.42, "rev-vdW-DF2": 3.12}, {"member": "N_P–v_P(across)", "note": "The defect overlaps its images, so this value depends on the cell's size. In r²SCAN+rVV10 it moves by +0.19 eV from Γ to the zone's boundary.", "HSE06": 3.0, "r²SCAN+rVV10": 2.58, "rev-vdW-DF2": 2.33}, {"member": "O_P–v_P(across)", "HSE06": 0.05, "r²SCAN+rVV10": -0.1, "rev-vdW-DF2": -0.43}, {"member": "F_P–v_P(across)", "note": "The defect overlaps its images, so this value depends on the cell's size. In r²SCAN+rVV10 it moves by +0.15 eV from Γ to the zone's boundary. The defect bends or strains the whole cell, so its energies depend on the cell's size, and a substrate would change them.", "HSE06": -0.28, "r²SCAN+rVV10": -0.44, "rev-vdW-DF2": -0.53}, {"member": "S_P–v_P(across)", "note": "The defect overlaps its images, so this value depends on the cell's size. In r²SCAN+rVV10 it moves by +0.12 eV from Γ to the zone's boundary.", "HSE06": 1.78, "r²SCAN+rVV10": 1.64, "rev-vdW-DF2": 1.4}, {"member": "Cl_P–v_P(across)", "note": "The defect overlaps its images, so this value depends on the cell's size. In r²SCAN+rVV10 it moves by +0.13 eV from Γ to the zone's boundary. The defect bends or strains the whole cell, so its energies depend on the cell's size, and a substrate would change them.", "HSE06": 1.69, "r²SCAN+rVV10": 1.43, "rev-vdW-DF2": 1.28}, {"member": "Se_P–v_P(across)", "note": "At the charge 0, r²SCAN+rVV10 has another shape or spin than HSE06, and rev-vdW-DF2 starts from that.", "HSE06": 1.98, "r²SCAN+rVV10": 1.84, "rev-vdW-DF2": 1.74}], "agreement": {"margin": 0.1, "all methods": {"on_each_member's_sign": {"agree": 7, "disagree": 0, "too_close_to_tell": 1}, "on_each_pair's_order": {"agree": 26, "disagree": 0, "too_close_to_tell": 2}}, "r²SCAN+rVV10 against HSE06": {"on_each_member's_sign": {"agree": 7, "disagree": 0, "too_close_to_tell": 1}, "on_each_pair's_order": {"agree": 27, "disagree": 0, "too_close_to_tell": 1}, "mean_difference": -0.198, "mean_absolute_difference_as_percent_of_the_mean_size": 10.6, "mean_absolute_difference_in_changes_between_members_as_percent_of_their_mean_size": 9.2}, "rev-vdW-DF2 against HSE06": {"on_each_member's_sign": {"agree": 7, "disagree": 0, "too_close_to_tell": 1}, "on_each_pair's_order": {"agree": 26, "disagree": 0, "too_close_to_tell": 2}, "mean_difference": -0.416, "mean_absolute_difference_as_percent_of_the_mean_size": 22.3, "mean_absolute_difference_in_changes_between_members_as_percent_of_their_mean_size": 12.0}}}, {"quantity": "the (+1/0) level, in eV above the middle of each method's own gap", "methods_and_checks": ["Plane-wave DFT, of single defects or pairs in free-standing monolayers, in cells of 72 to 252 sites at Γ, with no spin–orbit coupling. Each charge's lowest shape and spin was searched for, and charged cells are corrected to a lone defect. HSE06, r²SCAN+rVV10 and rev-vdW-DF2 are relaxed on their own lattices. The screened hybrid, whose exact exchange follows the sheet's screening, is a single point on HSE06's structure. X_Y is X on a site of Y, v a vacancy, ad an adatom and i an interstitial. The levels missed their lab check, by about 15% of the gap against 12 that were measured on substrates, and ordered those no better than chance. HSE06's type of doping was right in 24 of 26 cases. No formation energy was checked against a measurement."], "members": [{"member": "v_P–v_P(across)", "note": "No such level was found in or near the gap."}, {"member": "C_P–v_P(across)", "note": "No such level was found in or near the gap."}, {"member": "N_P–v_P(across)", "note": "HSE06's gap is 1.60 eV. At the charge +1 the carrier is lower when spread over the cell in HSE06, where a higher state that holds it is counted.", "HSE06": -0.91, "screened hybrid": -0.88, "r²SCAN+rVV10": -0.71, "rev-vdW-DF2": -0.54}, {"member": "O_P–v_P(across)", "note": "No such level was found in or near the gap."}, {"member": "F_P–v_P(across)", "note": "HSE06's gap is 1.60 eV.", "HSE06": -0.91, "screened hybrid": -0.98, "r²SCAN+rVV10": -0.93, "rev-vdW-DF2": -0.77}, {"member": "S_P–v_P(across)", "note": "HSE06's gap is 1.60 eV. At the charge +1 the carrier is lower when spread over the cell in r²SCAN+rVV10, where a higher state that holds it is counted.", "HSE06": -1.04, "screened hybrid": -1.02, "r²SCAN+rVV10": -1.0, "rev-vdW-DF2": -0.97}, {"member": "Cl_P–v_P(across)", "note": "HSE06's gap is 1.60 eV.", "HSE06": -0.9, "screened hybrid": -0.96, "r²SCAN+rVV10": -0.91, "rev-vdW-DF2": -0.75}, {"member": "Se_P–v_P(across)", "note": "HSE06's gap is 1.60 eV. At the charge 0, r²SCAN+rVV10 has another shape or spin than HSE06, and rev-vdW-DF2 starts from that. At the charge +1 the carrier is lower when spread over the cell in r²SCAN+rVV10, where a higher state that holds it is counted.", "HSE06": -0.97, "screened hybrid": -0.95, "r²SCAN+rVV10": -0.97, "rev-vdW-DF2": -0.81}], "agreement": {"margin": 0.1, "all methods": {"on_each_member's_sign": {"agree": 5, "disagree": 0}, "on_each_pair's_order": {"agree": 1, "disagree": 0, "too_close_to_tell": 9}}, "screened hybrid against HSE06": {"on_each_member's_sign": {"agree": 5, "disagree": 0}, "on_each_pair's_order": {"agree": 1, "disagree": 0, "too_close_to_tell": 9}, "mean_difference": -0.012, "mean_absolute_difference_as_percent_of_the_mean_size": 4.2, "mean_absolute_difference_in_changes_between_members_as_percent_of_their_mean_size": null}, "r²SCAN+rVV10 against HSE06": {"on_each_member's_sign": {"agree": 5, "disagree": 0}, "on_each_pair's_order": {"agree": 1, "disagree": 0, "too_close_to_tell": 9}, "mean_difference": 0.042, "mean_absolute_difference_as_percent_of_the_mean_size": 5.7, "mean_absolute_difference_in_changes_between_members_as_percent_of_their_mean_size": null}, "rev-vdW-DF2 against HSE06": {"on_each_member's_sign": {"agree": 5, "disagree": 0}, "on_each_pair's_order": {"agree": 3, "disagree": 0, "too_close_to_tell": 7}, "mean_difference": 0.178, "mean_absolute_difference_as_percent_of_the_mean_size": 18.8, "mean_absolute_difference_in_changes_between_members_as_percent_of_their_mean_size": null}}}, {"quantity": "the (0/-1) level, in eV above the middle of each method's own gap", "methods_and_checks": ["Plane-wave DFT, of single defects or pairs in free-standing monolayers, in cells of 72 to 252 sites at Γ, with no spin–orbit coupling. Each charge's lowest shape and spin was searched for, and charged cells are corrected to a lone defect. HSE06, r²SCAN+rVV10 and rev-vdW-DF2 are relaxed on their own lattices. The screened hybrid, whose exact exchange follows the sheet's screening, is a single point on HSE06's structure. X_Y is X on a site of Y, v a vacancy, ad an adatom and i an interstitial. The levels missed their lab check, by about 15% of the gap against 12 that were measured on substrates, and ordered those no better than chance. HSE06's type of doping was right in 24 of 26 cases. No formation energy was checked against a measurement."], "members": [{"member": "v_P–v_P(across)", "note": "HSE06's gap is 1.60 eV.", "HSE06": 0.97, "screened hybrid": 0.87, "r²SCAN+rVV10": 0.86, "rev-vdW-DF2": 0.92}, {"member": "C_P–v_P(across)", "note": "HSE06's gap is 1.60 eV. At the charge 0 the same atoms were 0.3 eV lower as another defect, in HSE06, which isn't counted.", "HSE06": 0.22, "screened hybrid": 0.21, "r²SCAN+rVV10": 0.26, "rev-vdW-DF2": 0.36}, {"member": "N_P–v_P(across)", "note": "HSE06's gap is 1.60 eV.", "HSE06": 0.32, "screened hybrid": 0.24, "r²SCAN+rVV10": 0.26, "rev-vdW-DF2": 0.41}, {"member": "O_P–v_P(across)", "note": "HSE06's gap is 1.60 eV.", "HSE06": 0.59, "screened hybrid": 0.47, "r²SCAN+rVV10": 0.44, "rev-vdW-DF2": 0.63}, {"member": "F_P–v_P(across)", "note": "HSE06's gap is 1.60 eV.", "HSE06": 0.36, "screened hybrid": 0.36, "r²SCAN+rVV10": 0.35, "rev-vdW-DF2": 0.33}, {"member": "S_P–v_P(across)", "note": "HSE06's gap is 1.60 eV.", "HSE06": 0.25, "screened hybrid": 0.17, "r²SCAN+rVV10": 0.2, "rev-vdW-DF2": 0.35}, {"member": "Cl_P–v_P(across)", "note": "HSE06's gap is 1.60 eV.", "HSE06": 0.36, "screened hybrid": 0.36, "r²SCAN+rVV10": 0.34, "rev-vdW-DF2": 0.32}, {"member": "Se_P–v_P(across)", "note": "HSE06's gap is 1.60 eV. At the charge 0, r²SCAN+rVV10 has another shape or spin than HSE06, and rev-vdW-DF2 starts from that.", "HSE06": 0.18, "screened hybrid": 0.11, "r²SCAN+rVV10": 0.13, "rev-vdW-DF2": 0.08}], "agreement": {"margin": 0.1, "all methods": {"on_each_member's_sign": {"agree": 7, "disagree": 0, "too_close_to_tell": 1}, "on_each_pair's_order": {"agree": 14, "disagree": 0, "too_close_to_tell": 14}}, "screened hybrid against HSE06": {"on_each_member's_sign": {"agree": 8, "disagree": 0}, "on_each_pair's_order": {"agree": 20, "disagree": 0, "too_close_to_tell": 8}, "mean_difference": -0.0575, "mean_absolute_difference_as_percent_of_the_mean_size": 14.2, "mean_absolute_difference_in_changes_between_members_as_percent_of_their_mean_size": 20.1}, "r²SCAN+rVV10 against HSE06": {"on_each_member's_sign": {"agree": 8, "disagree": 0}, "on_each_pair's_order": {"agree": 16, "disagree": 0, "too_close_to_tell": 12}, "mean_difference": -0.0512, "mean_absolute_difference_as_percent_of_the_mean_size": 15.1, "mean_absolute_difference_in_changes_between_members_as_percent_of_their_mean_size": 25.2}, "rev-vdW-DF2 against HSE06": {"on_each_member's_sign": {"agree": 7, "disagree": 0, "too_close_to_tell": 1}, "on_each_pair's_order": {"agree": 16, "disagree": 0, "too_close_to_tell": 12}, "mean_difference": 0.0188, "mean_absolute_difference_as_percent_of_the_mean_size": 18.2, "mean_absolute_difference_in_changes_between_members_as_percent_of_their_mean_size": 37.3}}}]}